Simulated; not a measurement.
{"formula": "K2TiSi6O15", "space_group": "P-1", "property": "electronic permittivity and Born charges", "method": {"name": "HSE06 perturbation theory, with the ions held, on the structure from r²SCAN", "program": "dft", "known_error": "In our tests of HSE06 on 19 crystals without moments, the electronic permittivity was typically 2% from the measured one, and at worst 35% too low."}, "notes": ["The indices and the reflectance, at normal incidence, hold well below the gap and above the vibrations, and the polarisability is by Clausius and Mossotti's relation. A single permittivity is a mean over directions, and the single index and the reflectance follow from the mean electronic permittivity. The principal indices are listed lowest first, and the birefringence is their spread.", "Tensors have x along a and y in the plane of a and b, and a Born tensor is that of the atom at its site's listed position, with a row for each direction of the field. An element's sites are numbered in the structure's order.", "The structure's stability wasn't tested in HSE06.", "The remaining notes are on the crystal's structure and ground state.", "In a wide-gap oxide of Ti, V, Nb, Ta, Mo or W, the gap in r²SCAN is typically 0 to 15% below the measured edge of absorption, by our tests."], "structure": {"cell": {"a": 6.917, "b": 7.28, "c": 7.494, "alpha": 99.28, "beta": 105.72, "gamma": 112.92}, "sites": [["K", "2i", 0.288, 0.7152, 0.8166], ["Ti", "1a", 0, 0, 0], ["Si", "2i", 0.1482, 0.8334, 0.3711], ["Si", "2i", 0.3049, 0.1899, 0.7444], ["Si", "2i", 0.3128, 0.495, 0.3124], ["O", "1h", 0.5, 0.5, 0.5], ["O", "2i", 0.116, 0.2613, 0.6453], ["O", "2i", 0.1152, 0.2685, 0.1906], ["O", "2i", 0.1724, 0.9116, 0.1888], ["O", "2i", 0.2053, 0.6394, 0.3917], ["O", "2i", 0.2644, 0.105, 0.9211], ["O", "2i", 0.3036, 0.0124, 0.5803], ["O", "2i", 0.448, 0.6067, 0.1798]], "relaxed_in": "r²SCAN", "starting_structure": "a measured one from the Crystallography Open Database"}, "values": {"electronic_permittivity": 2.61, "refractive_index": 1.61, "principal_refractive_indices": [1.592, 1.62, 1.632], "birefringence": 0.04, "reflectance_below_the_gap": 0.055, "electronic_polarisability_Å3_per_formula_unit": 26.6, "electronic_permittivity_tensor": [[2.54, 0.01, -0.01], [0.01, 2.64, -0.02], [-0.01, -0.02, 2.65]], "born_charges_e": [{"site": "K", "mean": 1.23, "tensor": [[1.33, -0.08, 0.05], [-0.07, 1.19, 0.03], [0.01, -0.01, 1.17]]}, {"site": "Ti", "mean": 5.11, "tensor": [[4.42, 0.31, -0.01], [-0.2, 5.38, 0.18], [-0.33, -0.22, 5.52]]}, {"site": "Si1", "mean": 3.39, "tensor": [[3.17, -0.64, 0.2], [-0.26, 3.28, -0.4], [-0.04, -0.14, 3.72]]}, {"site": "Si2", "mean": 3.27, "tensor": [[3.3, 0.55, -0.37], [0.42, 3.21, -0.13], [-0.44, -0.09, 3.31]]}, {"site": "Si3", "mean": 3.6, "tensor": [[3.38, -0.02, -0.11], [0.11, 3.98, 0.31], [0.59, 0.46, 3.45]]}, {"site": "O1", "mean": -1.91, "tensor": [[-1.67, 0.18, -0.78], [0.15, -1.42, 0.37], [-1.08, 0.37, -2.64]]}, {"site": "O2", "mean": -1.65, "tensor": [[-2.26, -0.01, -0.26], [-0.06, -1.37, 0.14], [-0.16, 0.16, -1.33]]}, {"site": "O3", "mean": -2.07, "tensor": [[-1.23, -0.04, 0.05], [-0.03, -2.75, -1.33], [0.01, -1.34, -2.22]]}, {"site": "O4", "mean": -1.95, "tensor": [[-1.48, 0.39, -0.43], [0.44, -1.86, 1.06], [-0.5, 1.07, -2.53]]}, {"site": "O5", "mean": -1.89, "tensor": [[-2.16, 1.02, 0.2], [0.94, -2.21, -0.11], [0.15, -0.13, -1.29]]}, {"site": "O6", "mean": -1.93, "tensor": [[-2.25, -0.76, 0.57], [-0.8, -1.75, 0.57], [0.72, 0.62, -1.81]]}, {"site": "O7", "mean": -1.81, "tensor": [[-1.38, 0.22, 0.33], [0.15, -1.52, -0.54], [0.33, -0.76, -2.54]]}, {"site": "O8", "mean": -1.78, "tensor": [[-1.78, -0.87, 0.16], [-0.82, -2.18, 0.13], [0.05, 0.07, -1.37]]}]}, "measured": ["Measured: refractive index 1.623 (davanite, at 589 nm, least principal value).", "Measured: refractive index 1.66 (davanite, at 589 nm, least principal value).", "Measured: refractive index 1.684 (davanite, at 589 nm, middle principal value)."], "ground_state": {"method": "r²SCAN", "program": "dft", "energy_above_hull_meV_per_atom": 0, "magnetic_order": "none"}, "run_times": {"this_property": ["HSE06 single point (24 atoms, 12 k-points): 19 s on 16 vCPUs (Intel Xeon).", "HSE06 DFPT permittivity and Born charges with their ground state (24 atoms, 12 k-points, further k-points of its own for the field's response): 2.4 min on 16 vCPUs (Intel Xeon).", "Together these used 43 vCPU-minutes."]}}